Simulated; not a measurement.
{"formula": "VCrC", "space_group": "P3m1", "property": "orbital make-up of the electronic states", "method": {"name": "r²SCAN, with Löwdin's projections of the states", "program": "our DFT code", "known_error": "In our tests on 61 crystals, our DFT code and VASP agreed within 0.05 eV on a centre and 1 point on a share nine times in ten, but another choice of orbitals often changes a share by 10 to 60% of itself, and typically moves a centre by 0.1 eV, or by 0.3 for an early metal's d and 0.7 for a metal's p."}, "notes": ["Our DFT code projects the states on free atoms' orbitals, made orthogonal by Löwdin's method, and our own script averages over energy, so counts and shares are approximate.", "A shell's centre is the mean energy of the middle 80% of its filled states, over all its element's atoms, and its marks are the means around their 10% and 90% points. Its count includes its share of the bonds, so a formally empty shell has one too.", "Energies are from the Fermi level, and states are counted down to −17 eV. A shell may have gaps between its marks, so its centre is a mean and needn't be a level. Weight in a distant band can pull a mark far out, and the centre too.", "Densities of states are of both spins, and are converged to about 5%, except beside narrow peaks and in dips. Those at the Fermi level are averaged over about 0.1 eV, so beside a steep edge they take in its tail.", "The rest of the states lies in shells that aren't named, such as most elements' outer s, or in no orbital, as between the atoms. Most metals' empty p shells aren't projected on, so their neighbours' counts and shares take in part of that weight.", "The remaining notes are on the crystal's structure and ground state.", "r²SCAN puts the magnetic metals Cr, Fe and Co too low in energy beside many of their compounds, so one that has been made can seem unstable, most of all where that element is among its competing phases.", "r²SCAN can give a metal moments that are too large, or that the real one lacks, and can choose the wrong order."], "caution": "The crystal's structure or ground state is in some doubt; see the notes after the results.", "values": {"filled_shells": {"V 3d": {"electrons_per_atom": 3.8, "centre_eV": -2.6, "lower_mark_eV": -6.4, "upper_mark_eV": -0.6}, "Cr 3d": {"electrons_per_atom": 5.1, "centre_eV": -2.54, "lower_mark_eV": -6.3, "upper_mark_eV": -0.6}, "C 2p": {"electrons_per_atom": 3.2, "centre_eV": -4.96, "lower_mark_eV": -6.5, "upper_mark_eV": -3.1}}, "states_at_the_fermi_level_per_eV_per_atom": 0.54, "mean_states_per_eV_per_atom_in_ranges_from_the_fermi_level": {"−1.5 to 0 eV": 0.69, "−0.3 to 0 eV": 0.47, "0 to 0.3 eV": 0.6, "0 to 1.5 eV": 0.96}, "shares_at_the_fermi_level_percent": {"Cr 3d": 50, "V 3d": 45, "C 2p": 3, "the rest": 2}, "states_at_the_fermi_level_per_eV_per_atom_of_its_element": {"V 3d": 0.73, "Cr 3d": 0.82, "C 2p": 0.053}}, "structure": {"cell": {"a": 2.857, "c": 4.352}, "sites": [["V", "1a", 0, 0, 0], ["Cr", "1b", "1/3", "2/3", 0.4933], ["C", "1c", "2/3", "1/3", 0.7383]], "relaxed_in": "r²SCAN", "starting_structure": "a calculated one from the Alexandria database"}, "ground_state": {"method": "r²SCAN", "program": "our DFT code", "energy_above_hull_meV_per_atom": 155, "magnetic_order": "antiferromagnetic"}, "notes_on_the_results": {"notes": ["Within 1.5 eV of the Fermi level the density of states, per eV and atom and averaged over about 0.1 eV, is highest (1.46) at the upper end of that range. Within 1.5 eV of the Fermi level it is lowest (0.41) at −0.35 eV.", "The remaining notes are on the crystal's structure and ground state.", "Another structure of this formula, one from the Materials Project in space group P2_12_12, lies 26 meV per atom below the crystal.", "In its magnetic order, a distortion strains the crystal by up to 0.3%, which is averaged out in the structure that is given."]}, "run_times": {"this_property": ["Our DFT code, r²SCAN single point with density of states (6 atoms, 1,352 k-points, 8,640-point k-mesh for the density of states, spin-polarised): 68 s on 16 vCPUs (AMD EPYC)."]}}